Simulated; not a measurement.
{"formula": "CuTa2O6", "space_group": "Immm", "property": "magnetic ordering temperature, exchange couplings and magnons", "method": {"name": "r²SCAN+U (U = 3 eV on Cu) fit to collinear orders' energies, with a classical Monte Carlo", "program": "The DFT code and UppASD 6.0.2", "known_error": "Our tests had too few crystals with such spins to give its error."}, "notes": ["The couplings are from the energies of collinear orders, with the relaxed crystal held. 20 runs were made, in cells of up to 36 atoms. The k-meshes have 27 to 45 points.", "Without a U, this fit gave KCuF₃ five times its measured temperature, so with spins on Cu its temperatures may be far too high.", "The Curie–Weiss temperature is much rougher than an ordering temperature, and can have the wrong sign where couplings compete.", "A coupling's neighbours are the number of such pairs that an atom of its first site has, on average.", "With the same couplings, quantum spins S would have mean-field and Curie–Weiss temperatures (S + 1)/S times as large as these classical ones.", "With a U the couplings and magnons may still be too strong. Classical spins order too low, which can hide that in the temperature.", "An element's sites are numbered as they come in the structure.", "The values leave out spin–orbit coupling.", "The remaining notes are on the crystal's structure and ground state.", "In our tests on ten oxides and oxychlorides of divalent Cu, the gap in r²SCAN with a U missed measured ones by 0.4 eV on average, and was from 1.0 too narrow to 0.4 too wide.", "r²SCAN+U can choose the wrong magnetic order, or give one to a crystal that really has none."], "caution": "Some of these results are doubtful; see the notes after them.", "values": {"neel_temperature_K": 11, "mean_field_temperature_K": 17, "curie_weiss_temperature_K": -25, "model_keeps_the_order": true, "magnon_bandwidth_meV": 14, "fastest_magnon_speed_km_per_s": 5.8, "mean_spins_with_what_they_induce_μB": {"Cu1": 1.0, "Cu2": 1.0}, "chief_couplings": [{"pair": "Cu1–Cu2", "distance_Å": 3.78, "neighbours": 2, "spins": "opposed", "J_meV": 0.18}, {"pair": "Cu1–Cu2", "distance_Å": 5.31, "neighbours": 4, "spins": "parallel", "J_meV": 0.28}, {"pair": "Cu1–Cu1", "distance_Å": 6.52, "neighbours": 8, "spins": "opposed", "J_meV": -0.68}, {"pair": "Cu1–Cu1", "distance_Å": 7.46, "neighbours": 2, "spins": "parallel", "J_meV": -1.13}, {"pair": "Cu1–Cu1", "distance_Å": 7.56, "neighbours": 2, "spins": "parallel", "J_meV": -0.14}, {"pair": "Cu1–Cu1", "distance_Å": 7.56, "neighbours": 2, "spins": "parallel", "J_meV": -0.07}, {"pair": "Cu2–Cu2", "distance_Å": 6.52, "neighbours": 8, "spins": "opposed", "J_meV": -0.73}, {"pair": "Cu2–Cu2", "distance_Å": 7.46, "neighbours": 2, "spins": "parallel", "J_meV": -0.41}, {"pair": "Cu2–Cu2", "distance_Å": 7.56, "neighbours": 2, "spins": "parallel", "J_meV": -0.42}, {"pair": "Cu2–Cu2", "distance_Å": 7.56, "neighbours": 2, "spins": "parallel", "J_meV": -0.12}]}, "structure": {"cell": {"a": 7.46, "b": 7.554, "c": 7.563}, "sites": [["Cu", "2a", 0, 0, 0], ["Cu", "2c", 0.5, 0.5, 0], ["Ta", "8k", 0.25, 0.25, 0.25], ["O", "8l", 0, 0.3028, 0.2056], ["O", "8m", 0.1926, 0, 0.1784], ["O", "8n", 0.3128, 0.3153, 0]], "relaxed_in": "r²SCAN+U (U = 3 eV on Cu)", "starting_structure": "a calculated one from the Materials Project"}, "ground_state": {"method": "r²SCAN+U", "program": "dft", "energy_above_hull_meV_per_atom": 18, "magnetic_order": "antiferromagnetic"}, "notes_on_the_results": {"notes": ["They are fitted to E = −Σ J e·e over pairs of unit vectors, so a positive J favours parallel spins. There are 10 couplings, out to 7.6 Å, which take in those of longer bonds. The fit misses the energies by 0.01 meV per spin, where those energies span 6.8 meV per spin.", "All of one atom's couplings add up to: Cu1 +3.55, Cu2 +4.68 meV. In such a sum each counts as positive where it favours this order. In the model, parallel spins lie 5.3 meV per spin above this order, with the structure held.", "This order isn't quite stable in the model, but cooling it in UppASD finds nothing that is lower by a thousandth of its energy.", "Couplings that oppose this order cancel 39% of those that favour it. The Monte Carlo's figure is sensitive to errors in that share.", "The magnons are from linear spin-wave theory without anisotropy. The long waves' speed in the slowest direction couldn't be settled.", "The remaining notes are on the crystal's structure and ground state.", "The crystal lies 18 meV per atom above another structure of this formula, one from OQMD in space group Pmmm."]}, "run_times": {"this_property": ["r²SCAN+U single point, 18 runs (36 atoms, spin-polarised): from 12 s (3×3×3 k-mesh) to 27 s (30 k-points) on 16 vCPUs (AMD EPYC), summing to 5.3 min.", "r²SCAN+U single point, 2 runs (18 atoms, 45 k-points, spin-polarised): 16 to 20 s each on 4 vCPUs (AMD EPYC).", "UppASD, classical Heisenberg Monte Carlo temperature scan with the model's ground state and spin waves (4 spins and 40 couplings per cell, supercells of some thousands of spins): 22 s on 16 vCPUs (AMD EPYC).", "Together these used 93 vCPU-minutes."]}}